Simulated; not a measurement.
{"formula": "TaNiIr2", "space_group": "P4/mmm", "property": "electric field gradients and quadrupole couplings", "method": {"name": "r²SCAN", "program": "our DFT code", "known_error": "These runs use our DFT code's usual PAW data, as the ground state did."}, "notes": ["The gradients are for atoms at rest. Vzz is the tensor's principal value of largest size. A coupling is the size of eQVzz/h, for the isotope's tabulated quadrupole moment Q (Stone, IAEA, INDC(NDS)-0833, 2021).", "Spin–orbit coupling is left out, which can move the gradients at and beside Ta and Ir. In our tests it moved some heavy elements' by next to nothing, and Bi's in Bi₂Se₃ by over half.", "The gradients are those of the magnetic state, whose order, uneven filling of the orbitals or slight distortion can give a site a gradient or an asymmetry that the structure's symmetry forbids. Where it makes a site's atoms differ, the largest is given. An NQR line leaves out the hyperfine field of that order, which would split it.", "The remaining notes are on the crystal's structure and ground state.", "r²SCAN can give a metal moments that are too large, or that the real one lacks, and can choose the wrong order."], "caution": "Some of these results are doubtful; see the notes after them.", "structure": {"cell": {"a": 3.893, "c": 3.709}, "sites": [["Ta", "1a", 0, 0, 0], ["Ni", "1c", 0.5, 0.5, 0], ["Ir", "2e", 0, 0.5, 0.5]], "relaxed_in": "r²SCAN", "starting_structure": "a calculated one from the Alexandria database"}, "values": {"sites": {"Ta": {"Vzz_1e21_V_per_m2": -7.68, "asymmetry": 0.0, "isotope": "181Ta", "quadrupole_coupling_size_MHz": 588, "highest_NQR_line_MHz": 126}, "Ni": {"Vzz_1e21_V_per_m2": 0.1, "asymmetry": 0.0, "isotope": "61Ni", "quadrupole_coupling_size_MHz": 0.379, "highest_NQR_line_MHz": 0.19}, "Ir": {"Vzz_1e21_V_per_m2": 14.4, "asymmetry": 0.23, "Vzz_axis": "along c", "isotope": "191Ir", "quadrupole_coupling_size_MHz": 284, "highest_NQR_line_MHz": 143}}}, "ground_state": {"method": "r²SCAN", "program": "our DFT code", "energy_above_hull_meV_per_atom": 38, "magnetic_order": "ferromagnetic"}, "notes_on_the_results": {"notes": ["By Löwdin's projections in our DFT code, Ir's d orbitals hold 7.99 electrons, and dxy + dx²−y² − (dxz + dyz)/2 − dz² is −0.05, with z along the axis of Vzz. These counts move charge from anions to cations, so they compare only between sites with like neighbours, and to about 0.03 electron. A positive imbalance makes Vzz more positive, but uneven p orbitals, which aren't counted, often outweigh it.", "The gradient at Ir is less sure than the known error says.", "The gradient at Ni is less sure than the known error says. In our repeats of gradients over 0.3 × 10²¹ V/m² that passed our other checks, our DFT code's and VASP's sizes differed by over a quarter at 17 of 48 sites of Ni, against 4% of the sites of most other elements.", "At Ta and Ni, a coarser mesh of k-points may change the gradient by up to a quarter, or by 0.04 × 10²¹ V/m² where it is small."]}, "run_times": {"this_property": ["Our DFT code, r²SCAN single point with electric field gradients (4 atoms, 16,800 k-points, spin-polarised): 54 s on 16 vCPUs (Intel Xeon).", "Our DFT code, r²SCAN single point with electric field gradients on a coarser k-mesh as a check (4 atoms, 6,750 k-points, spin-polarised): 2.5 min on 4 vCPUs (Intel Xeon).", "Our DFT code, r²SCAN single point (4 atoms, 3,718 k-points, spin-polarised): 80 s on 4 vCPUs (AMD EPYC).", "Together these used 30 vCPU-minutes."]}}